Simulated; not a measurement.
{"series": "Responses to fields and strains: AlN with 4 Mg on cation sites and 4 X on cation sites, in a cell of 48 formula units, stress-free", "what_changes": "the element X", "about": "These values are gathered from the members' own records, and the series may have further members that aren't given here. A pair of members is compared in the methods that have both. The methods disagree on it if two put it in opposite orders, each by more than any stated margin, and it's otherwise too close to tell if one is within that margin. Signs are counted likewise. A percentage is null where the mean size is within the margin. Agreement between methods doesn't show that they're right.", "quantities": [{"quantity": "the wurtzite phase's static permittivity along c", "methods_and_checks": ["DFT, for one domain at 0 K, from structures that the learned potential PET-MAD proposed. Each functional has its own relaxations. Against measurements, the static permittivity of stress-free cells in r²SCAN+rVV10 had errors of −35 to +15% (9 values) in AlN and its alloys."], "members": [{"member": "Ti", "r²SCAN+rVV10": 10.92, "r²SCAN": 10.94, "PBEsol": 11.77, "LDA": 11.51, "HSE06": 10.87}, {"member": "Zr", "r²SCAN+rVV10": 11.14, "r²SCAN": 11.17, "PBEsol": 11.98, "LDA": 11.68, "HSE06": 11.15}, {"member": "Hf", "r²SCAN+rVV10": 10.76, "r²SCAN": 10.79, "PBEsol": 11.57, "LDA": 11.28, "HSE06": 10.79}, {"member": "Si", "r²SCAN+rVV10": 9.31, "r²SCAN": 9.34, "PBEsol": 9.99, "LDA": 9.73, "HSE06": 9.31}, {"member": "Ge", "r²SCAN+rVV10": 9.37, "r²SCAN": 9.39, "PBEsol": 10.06, "LDA": 9.78, "HSE06": 9.34}, {"member": "Sn", "r²SCAN+rVV10": 9.93, "r²SCAN": 9.95, "PBEsol": 10.67, "LDA": 10.36, "HSE06": 9.84}], "agreement": {"margin": 0.05, "all methods": {"on_each_member's_sign": {"agree": 6, "disagree": 0}, "on_each_pair's_order": {"agree": 14, "disagree": 0, "too_close_to_tell": 1}}, "r²SCAN against r²SCAN+rVV10": {"on_each_member's_sign": {"agree": 6, "disagree": 0}, "on_each_pair's_order": {"agree": 14, "disagree": 0, "too_close_to_tell": 1}, "mean_difference": 0.025, "mean_absolute_difference_as_percent_of_the_mean_size": 0.2, "mean_absolute_difference_in_changes_between_members_as_percent_of_their_mean_size": 0.6}, "PBEsol against r²SCAN+rVV10": {"on_each_member's_sign": {"agree": 6, "disagree": 0}, "on_each_pair's_order": {"agree": 15, "disagree": 0}, "mean_difference": 0.768, "mean_absolute_difference_as_percent_of_the_mean_size": 7.5, "mean_absolute_difference_in_changes_between_members_as_percent_of_their_mean_size": 9.4}, "LDA against r²SCAN+rVV10": {"on_each_member's_sign": {"agree": 6, "disagree": 0}, "on_each_pair's_order": {"agree": 14, "disagree": 0, "too_close_to_tell": 1}, "mean_difference": 0.485, "mean_absolute_difference_as_percent_of_the_mean_size": 4.7, "mean_absolute_difference_in_changes_between_members_as_percent_of_their_mean_size": 9.2}, "HSE06 against r²SCAN+rVV10": {"on_each_member's_sign": {"agree": 6, "disagree": 0}, "on_each_pair's_order": {"agree": 14, "disagree": 0, "too_close_to_tell": 1}, "mean_difference": -0.0217, "mean_absolute_difference_as_percent_of_the_mean_size": 0.3, "mean_absolute_difference_in_changes_between_members_as_percent_of_their_mean_size": 5.5}}}, {"quantity": "the wurtzite phase's e33, in C/m²", "methods_and_checks": ["DFT, for one domain at 0 K, from structures that the learned potential PET-MAD proposed. Each functional has its own relaxations. Against measurements, the constants e of stress-free cells in r²SCAN+rVV10 had errors of −13 to +24% (14 values) in AlN and its alloys."], "members": [{"member": "Ti", "r²SCAN+rVV10": 1.83, "r²SCAN": 1.77, "PBEsol": 1.93, "LDA": 2.02, "HSE06": 1.84}, {"member": "Zr", "r²SCAN+rVV10": 1.92, "r²SCAN": 1.85, "PBEsol": 2.01, "LDA": 2.1, "HSE06": 1.93}, {"member": "Hf", "r²SCAN+rVV10": 1.91, "r²SCAN": 1.85, "PBEsol": 1.99, "LDA": 2.07, "HSE06": 1.92}, {"member": "Si", "r²SCAN+rVV10": 1.49, "r²SCAN": 1.44, "PBEsol": 1.57, "LDA": 1.64, "HSE06": 1.5}, {"member": "Ge", "r²SCAN+rVV10": 1.46, "r²SCAN": 1.41, "PBEsol": 1.53, "LDA": 1.6, "HSE06": 1.47}, {"member": "Sn", "r²SCAN+rVV10": 1.64, "r²SCAN": 1.59, "PBEsol": 1.69, "LDA": 1.76, "HSE06": 1.64}], "agreement": {"margin": 0.015, "all methods": {"on_each_member's_sign": {"agree": 6, "disagree": 0}, "on_each_pair's_order": {"agree": 14, "disagree": 0, "too_close_to_tell": 1}}, "r²SCAN against r²SCAN+rVV10": {"on_each_member's_sign": {"agree": 6, "disagree": 0}, "on_each_pair's_order": {"agree": 14, "disagree": 0, "too_close_to_tell": 1}, "mean_difference": -0.0567, "mean_absolute_difference_as_percent_of_the_mean_size": 3.3, "mean_absolute_difference_in_changes_between_members_as_percent_of_their_mean_size": 3.7}, "PBEsol against r²SCAN+rVV10": {"on_each_member's_sign": {"agree": 6, "disagree": 0}, "on_each_pair's_order": {"agree": 14, "disagree": 0, "too_close_to_tell": 1}, "mean_difference": 0.0783, "mean_absolute_difference_as_percent_of_the_mean_size": 4.6, "mean_absolute_difference_in_changes_between_members_as_percent_of_their_mean_size": 8.3}, "LDA against r²SCAN+rVV10": {"on_each_member's_sign": {"agree": 6, "disagree": 0}, "on_each_pair's_order": {"agree": 14, "disagree": 0, "too_close_to_tell": 1}, "mean_difference": 0.157, "mean_absolute_difference_as_percent_of_the_mean_size": 9.2, "mean_absolute_difference_in_changes_between_members_as_percent_of_their_mean_size": 12.8}, "HSE06 against r²SCAN+rVV10": {"on_each_member's_sign": {"agree": 6, "disagree": 0}, "on_each_pair's_order": {"agree": 14, "disagree": 0, "too_close_to_tell": 1}, "mean_difference": 0.00833, "mean_absolute_difference_as_percent_of_the_mean_size": 0.5, "mean_absolute_difference_in_changes_between_members_as_percent_of_their_mean_size": 1.3}}}, {"quantity": "the wurtzite phase's d33 with its plane clamped, in pm/V", "methods_and_checks": ["DFT, for one domain at 0 K, from structures that the learned potential PET-MAD proposed. Each functional has its own relaxations. Against measurements, the constants d of stress-free cells in r²SCAN+rVV10 had errors of −22 to +28% (9 values) in AlN and its alloys."], "members": [{"member": "Ti", "r²SCAN+rVV10": 5.88, "r²SCAN": 5.67, "PBEsol": 6.78, "LDA": 6.82, "HSE06": 5.94}, {"member": "Zr", "r²SCAN+rVV10": 6.31, "r²SCAN": 6.1, "PBEsol": 7.27, "LDA": 7.27, "HSE06": 6.45}, {"member": "Hf", "r²SCAN+rVV10": 6.26, "r²SCAN": 6.06, "PBEsol": 7.16, "LDA": 7.14, "HSE06": 6.4}, {"member": "Si", "r²SCAN+rVV10": 4.1, "r²SCAN": 3.97, "PBEsol": 4.7, "LDA": 4.68, "HSE06": 4.18}, {"member": "Ge", "r²SCAN+rVV10": 4.06, "r²SCAN": 3.93, "PBEsol": 4.61, "LDA": 4.59, "HSE06": 4.13}, {"member": "Sn", "r²SCAN+rVV10": 4.87, "r²SCAN": 4.72, "PBEsol": 5.43, "LDA": 5.4, "HSE06": 4.89}], "agreement": {"margin": 0.05, "all methods": {"on_each_member's_sign": {"agree": 6, "disagree": 0}, "on_each_pair's_order": {"agree": 13, "disagree": 0, "too_close_to_tell": 2}}, "r²SCAN against r²SCAN+rVV10": {"on_each_member's_sign": {"agree": 6, "disagree": 0}, "on_each_pair's_order": {"agree": 13, "disagree": 0, "too_close_to_tell": 2}, "mean_difference": -0.172, "mean_absolute_difference_as_percent_of_the_mean_size": 3.3, "mean_absolute_difference_in_changes_between_members_as_percent_of_their_mean_size": 3.7}, "PBEsol against r²SCAN+rVV10": {"on_each_member's_sign": {"agree": 6, "disagree": 0}, "on_each_pair's_order": {"agree": 13, "disagree": 0, "too_close_to_tell": 2}, "mean_difference": 0.745, "mean_absolute_difference_as_percent_of_the_mean_size": 14.2, "mean_absolute_difference_in_changes_between_members_as_percent_of_their_mean_size": 18.0}, "LDA against r²SCAN+rVV10": {"on_each_member's_sign": {"agree": 6, "disagree": 0}, "on_each_pair's_order": {"agree": 13, "disagree": 0, "too_close_to_tell": 2}, "mean_difference": 0.737, "mean_absolute_difference_as_percent_of_the_mean_size": 14.0, "mean_absolute_difference_in_changes_between_members_as_percent_of_their_mean_size": 19.6}, "HSE06 against r²SCAN+rVV10": {"on_each_member's_sign": {"agree": 6, "disagree": 0}, "on_each_pair's_order": {"agree": 13, "disagree": 0, "too_close_to_tell": 2}, "mean_difference": 0.085, "mean_absolute_difference_as_percent_of_the_mean_size": 1.6, "mean_absolute_difference_in_changes_between_members_as_percent_of_their_mean_size": 4.5}}}, {"quantity": "the wurtzite phase's thickness coupling kt², in %", "methods_and_checks": ["DFT, for one domain at 0 K, from structures that the learned potential PET-MAD proposed. Each functional has its own relaxations. Against measurements, the coupling of stress-free cells in r²SCAN+rVV10 had errors of −4 to +94% (7 values) in AlN and its alloys."], "members": [{"member": "Ti", "r²SCAN+rVV10": 10.0, "r²SCAN": 9.4, "PBEsol": 11.1, "LDA": 11.9, "HSE06": 10.2}, {"member": "Zr", "r²SCAN+rVV10": 10.9, "r²SCAN": 10.3, "PBEsol": 12.1, "LDA": 12.9, "HSE06": 11.2}, {"member": "Hf", "r²SCAN+rVV10": 11.1, "r²SCAN": 10.5, "PBEsol": 12.2, "LDA": 12.9, "HSE06": 11.4}, {"member": "Si", "r²SCAN+rVV10": 6.9, "r²SCAN": 6.5, "PBEsol": 7.7, "LDA": 8.2, "HSE06": 7.1}, {"member": "Ge", "r²SCAN+rVV10": 6.7, "r²SCAN": 6.2, "PBEsol": 7.3, "LDA": 7.8, "HSE06": 6.9}, {"member": "Sn", "r²SCAN+rVV10": 8.3, "r²SCAN": 7.8, "PBEsol": 8.9, "LDA": 9.4, "HSE06": 8.4}], "agreement": {"margin": 0.15, "all methods": {"on_each_member's_sign": {"agree": 6, "disagree": 0}, "on_each_pair's_order": {"agree": 14, "disagree": 0, "too_close_to_tell": 1}}, "r²SCAN against r²SCAN+rVV10": {"on_each_member's_sign": {"agree": 6, "disagree": 0}, "on_each_pair's_order": {"agree": 15, "disagree": 0}, "mean_difference": -0.533, "mean_absolute_difference_as_percent_of_the_mean_size": 5.9, "mean_absolute_difference_in_changes_between_members_as_percent_of_their_mean_size": 3.9}, "PBEsol against r²SCAN+rVV10": {"on_each_member's_sign": {"agree": 6, "disagree": 0}, "on_each_pair's_order": {"agree": 14, "disagree": 0, "too_close_to_tell": 1}, "mean_difference": 0.9, "mean_absolute_difference_as_percent_of_the_mean_size": 10.0, "mean_absolute_difference_in_changes_between_members_as_percent_of_their_mean_size": 13.4}, "LDA against r²SCAN+rVV10": {"on_each_member's_sign": {"agree": 6, "disagree": 0}, "on_each_pair's_order": {"agree": 14, "disagree": 0, "too_close_to_tell": 1}, "mean_difference": 1.53, "mean_absolute_difference_as_percent_of_the_mean_size": 17.1, "mean_absolute_difference_in_changes_between_members_as_percent_of_their_mean_size": 20.7}, "HSE06 against r²SCAN+rVV10": {"on_each_member's_sign": {"agree": 6, "disagree": 0}, "on_each_pair's_order": {"agree": 15, "disagree": 0}, "mean_difference": 0.217, "mean_absolute_difference_as_percent_of_the_mean_size": 2.4, "mean_absolute_difference_in_changes_between_members_as_percent_of_their_mean_size": 3.6}}}, {"quantity": "the wurtzite phase's C33, in GPa", "methods_and_checks": ["DFT, for one domain at 0 K, from structures that the learned potential PET-MAD proposed. Each functional has its own relaxations. Against measurements, the stiffness of stress-free cells in r²SCAN+rVV10 had errors of −16 to +14% (19 values) in AlN and its alloys."], "members": [{"member": "Ti", "r²SCAN+rVV10": 312.0, "r²SCAN": 312.0, "PBEsol": 285.0, "LDA": 296.0, "HSE06": 310.0}, {"member": "Zr", "r²SCAN+rVV10": 304.0, "r²SCAN": 304.0, "PBEsol": 277.0, "LDA": 288.0, "HSE06": 300.0}, {"member": "Hf", "r²SCAN+rVV10": 305.0, "r²SCAN": 305.0, "PBEsol": 278.0, "LDA": 290.0, "HSE06": 301.0}, {"member": "Si", "r²SCAN+rVV10": 363.0, "r²SCAN": 362.0, "PBEsol": 334.0, "LDA": 349.0, "HSE06": 359.0}, {"member": "Ge", "r²SCAN+rVV10": 360.0, "r²SCAN": 359.0, "PBEsol": 331.0, "LDA": 348.0, "HSE06": 357.0}, {"member": "Sn", "r²SCAN+rVV10": 337.0, "r²SCAN": 337.0, "PBEsol": 312.0, "LDA": 327.0, "HSE06": 336.0}], "agreement": {"margin": 1.5, "all methods": {"on_each_member's_sign": {"agree": 6, "disagree": 0}, "on_each_pair's_order": {"agree": 13, "disagree": 0, "too_close_to_tell": 2}}, "r²SCAN against r²SCAN+rVV10": {"on_each_member's_sign": {"agree": 6, "disagree": 0}, "on_each_pair's_order": {"agree": 14, "disagree": 0, "too_close_to_tell": 1}, "mean_difference": -0.333, "mean_absolute_difference_as_percent_of_the_mean_size": 0.1, "mean_absolute_difference_in_changes_between_members_as_percent_of_their_mean_size": 1.6}, "PBEsol against r²SCAN+rVV10": {"on_each_member's_sign": {"agree": 6, "disagree": 0}, "on_each_pair's_order": {"agree": 14, "disagree": 0, "too_close_to_tell": 1}, "mean_difference": -27.3, "mean_absolute_difference_as_percent_of_the_mean_size": 8.3, "mean_absolute_difference_in_changes_between_members_as_percent_of_their_mean_size": 5.4}, "LDA against r²SCAN+rVV10": {"on_each_member's_sign": {"agree": 6, "disagree": 0}, "on_each_pair's_order": {"agree": 13, "disagree": 0, "too_close_to_tell": 2}, "mean_difference": -13.8, "mean_absolute_difference_as_percent_of_the_mean_size": 4.2, "mean_absolute_difference_in_changes_between_members_as_percent_of_their_mean_size": 8.9}, "HSE06 against r²SCAN+rVV10": {"on_each_member's_sign": {"agree": 6, "disagree": 0}, "on_each_pair's_order": {"agree": 14, "disagree": 0, "too_close_to_tell": 1}, "mean_difference": -3.0, "mean_absolute_difference_as_percent_of_the_mean_size": 0.9, "mean_absolute_difference_in_changes_between_members_as_percent_of_their_mean_size": 4.5}}}]}